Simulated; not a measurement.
{"formula": "Sm2O2(CN2)", "space_group": "P-3m1", "property": "band gap", "method": {"name": "HSE06, without phonons or spin–orbit coupling", "program": "our DFT code"}, "notes": ["Real 4f levels can lie within the gap, and absorb light below it.", "The remaining notes are on the crystal's structure and ground state.", "Sm is calculated as trivalent, with its 4f electrons held in the core, so their moment and levels are left out. Its PAW file is pslibrary's, regenerated with an added f projector that was set by agreement with VASP."], "values": {"band_gap_eV": 5.05, "gap_type": "direct", "valence_top_at": "Γ", "conduction_bottom_at": "Γ", "least_direct_gap_eV": 5.05}, "structure": {"cell": {"a": 3.828, "c": 8.269}, "sites": [["Sm", "2d", "1/3", "2/3", 0.3207], ["C", "1a", 0, 0, 0], ["O", "2d", "1/3", "2/3", 0.6031], ["N", "2c", 0, 0, 0.1485]], "relaxed_in": "r²SCAN", "starting_structure": "a calculated one from the Materials Project"}, "ground_state": {"method": "r²SCAN", "program": "our DFT code", "energy_above_hull_meV_per_atom": 0, "band_gap_eV": 4.21, "magnetic_order_without_4f_moments": "none"}, "notes_on_the_results": {"on_the_method": {"known_error": "In our tests on crystals other than halides to which it gave 4 to 6 eV, HSE06 missed 14 measured band gaps by 0.4 eV on average, nearly always too narrow, and 28 edges of absorption by as much, either way."}}, "run_times": {"this_property": ["Our DFT code, HSE06 single point with band energies (7 atoms, 75 k-points, bands at 6 k-points): 31 s on 16 vCPUs (AMD EPYC)."]}}